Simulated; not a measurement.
{"formula": "(C2H10N2)Br2", "space_group": "C2/m", "property": "band gap under pressure", "method": {"name": "r²SCAN+rVV10, from cells of slightly less and more volume with the shape and atoms relaxed, at 0 K", "program": "dft", "known_error": "In our tests of r²SCAN on nine mostly stiff crystals without moments, the gap's dE/d ln V was on average 1.0 eV from the measured one and its dE/dP 7 meV per GPa, though a soft crystal's error per GPa can be many times that."}, "notes": ["Its molecules, chains or layers are only weakly bound to one another, so the modulus, and any slope per GPa, is rough.", "The remaining notes are on the crystal's structure and ground state.", "In a crystal of molecules, the gap in r²SCAN+rVV10 was typically 35 to 45% narrower than by G₀W₀ in our tests."], "values": {"gap_slope_with_pressure_meV_per_GPa": 92.1, "gap_slope_with_log_volume_eV": -1.72, "least_direct_gap_slope_with_log_volume_eV": -1.01, "hydrostatic_bulk_modulus_GPa": 18.6}, "structure": {"cell": {"a": 15.102, "b": 4.742, "c": 4.768, "beta": 101.08}, "sites": [["C", "4i", 0.0283, 0, 0.1498], ["H", "4i", 0.1654, 0, 0.3338], ["H", "8j", 0.0154, 0.1875, 0.2683], ["H", "8j", 0.1421, 0.1753, 0.0248], ["N", "4i", 0.1254, 0, 0.1342], ["Br", "4i", 0.3485, 0, 0.328]], "relaxed_in": "r²SCAN+rVV10", "starting_structure": "a measured one from the Crystallography Open Database"}, "ground_state": {"method": "r²SCAN+rVV10", "program": "dft", "energy_above_hull_meV_per_atom": 79, "band_gap_eV": 5.1, "magnetic_order": "none"}, "notes_on_the_results": {"notes": ["With 2% less and more volume (steps of 0.02 in ln V), and the shape and atoms relaxed, the pressure changes by +0.39 and −0.35 GPa, which is a bulk modulus of 18.6 GPa. Each 1% of volume changes a by 0.19%, b by 0.54% and c by 0.25%, and the angles too.", "The r²SCAN+rVV10 gap changes by +35 meV when squeezed and by −34 meV when stretched, so dE/d ln V is −1.72 eV and dE/dP is 92.1 meV per GPa.", "The least direct gap changes by +20 meV when squeezed and by −20 meV when stretched, so its dE/d ln V is −1.01 eV and its dE/dP is 54.1 meV per GPa."]}, "run_times": {"this_property": ["r²SCAN+rVV10 relaxation in a fixed cell, 9 runs (16 atoms, 243 k-points): from 5 s (2 steps) to 18 s (4 steps) on 16 vCPUs, summing to 1.8 min.", "r²SCAN+rVV10 single point with band energies, 3 runs (16 atoms, 60 k-points): from 5 s to 19 s (both of those: bands at 59 k-points) on 16 vCPUs (Intel Xeon), summing to 31 s.", "Together these used 37 vCPU-minutes."]}}